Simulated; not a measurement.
{"formula": "Ba2NbF8", "space_group": "Cm", "property": "altermagnetism and spin splitting", "method": {"name": "r²SCAN", "program": "dft", "known_error": "Its classing of a given order agreed with a second analysis for all 137 antiferromagnets in our tests, so it is as sure as the calculated order and structure."}, "notes": ["In the calculated order, spins are opposed in all of the Nb–Nb pairs at 4.17 Å and in none at 5.27 Å. The real crystal's pattern can be another.", "The remaining notes are on the crystal's structure and ground state.", "r²SCAN can choose the wrong magnetic order, or give one to a crystal that really has none."], "caution": "The crystal's structure or ground state is in some doubt; see the notes after the results.", "values": {"is_altermagnet": false, "largest_spin_moment_within_a_sphere_μB": 0.49}, "structure": {"cell": {"a": 6.383, "b": 15.498, "c": 4.175, "beta": 124.74}, "sites": [["Ba", "4b", 0, 0.165, 0], ["Nb", "2a", 0.4882, 0, 0.0514], ["F", "2a", 0.1749, 0, 0.0623], ["F", "2a", 0.6073, 0, 0.6645], ["F", "4b", 0.2689, 0.4139, 0.3122], ["F", "4b", 0.2888, 0.1034, 0.7391], ["F", "4b", 0.5002, 0.2312, 0.4941]], "relaxed_in": "r²SCAN", "starting_structure": "a calculated one from the Alexandria database"}, "ground_state": {"method": "r²SCAN", "program": "dft", "energy_above_hull_meV_per_atom": 55, "magnetic_order": "antiferromagnetic"}, "notes_on_the_results": {"notes": ["It isn't an altermagnet, since a translation takes one spin's atoms to the other's, which makes the two spins' bands the same at every k-point. None of the orders that were searched is one.", "The remaining notes are on the crystal's structure and ground state.", "Without a U, the gap in r²SCAN of a compound with moments on an open d shell can be several times too narrow."]}}